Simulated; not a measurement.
{"formula": "LiAlGe", "space_group": "F-43m", "property": "point defect", "of": {"defect": "Pr on Li's site"}, "method": {"name": "HSE06 supercell at one k-point, with the atoms held where r²SCAN left them after a search in PBEsol, and corrected for its size, with the 4f electrons of Pr held in the core, as many as Pr³⁺ has", "program": "VASP 6.6.1, with our DFT code for the band gap and the permittivities, and pydefect 0.10.1 for the correction", "known_error": "This sort of defect wasn't checked systematically, but donors' levels deeper than 0.1 eV were 0.3 eV from measured ones on average, and anion vacancies' 0.5 eV; any level at which the 4f shell of Pr gains or loses an electron is missing, and so is any charge that needs one."}, "notes": ["Charges from +2 to 0 were calculated, in a supercell of 48 atoms whose images lie 10.3 Å apart. There, at one mean-value k-point, away from Γ, VASP relaxed ten defect structures with PBEsol, and then, with r²SCAN, the best at each charge that the defect held. A relaxation stops, often at its first step in the second functional, once it is predicted to gain under 4 meV more in the first or 8 meV in the second, and that gain is counted. One that runs out of steps may have up to 50 meV left. The size correction (after Kumagai and Oba) uses a static permittivity of 16.9.", "Only the nearest neighbours are listed, so longer bonds may be left out."], "caution": "Some of these results are doubtful; see the notes after them.", "values": {"host_band_gap_eV": 0.42, "further_charges_may_be_stable": true}, "structure": {"cell": {"a": 5.968}, "sites": [["Li", "4a", 0, 0, 0], ["Al", "4b", 0.5, 0.5, 0.5], ["Ge", "4c", 0.25, 0.25, 0.25]], "relaxed_in": "r²SCAN", "starting_structure": "a measured one from the Crystallography Open Database"}, "ground_state": {"method": "r²SCAN", "program": "our DFT code", "energy_above_hull_meV_per_atom": 0, "magnetic_order": "none"}, "notes_on_the_results": {"notes": ["VASP then ran HSE06 on three of the defect's structures and on the perfect cell, with the atoms held. Those are the states that were stable in r²SCAN or might become so, and the hybrid hasn't tested any other charge. The valence-band top is the perfect cell's highest level, moved by r²SCAN's step from its k-point to the true top, and the gap of 0.4 eV is HSE06's by our DFT code.", "A carrier is widely spread in the hybrid. In so small a cell its exchange with itself and the size correction then make its level too deep, so that isn't settled.", "As the Fermi level rises through the gap, the defect's charge goes from +2 to +1, then 0. (+2/+1) isn't settled, and came out 0.03 eV above the valence-band top and 0.39 eV below the conduction-band bottom. (+1/0) isn't settled, and came out 0.31 eV above the valence-band top and 0.11 eV below the conduction-band bottom. No negative state was found to be stable in the gap.", "Counting from the valence-band top, the study from r²SCAN's energies, in the same gap, has (+2/+1) at 0.03 eV; (+1/0) at 0.31 eV.", "At a charge of +2, it has 4 Ge at 2.76 Å and 6 Al at 3.13 to 3.16 Å, where Li had 4 Ge at 2.58 Å and 6 Al at 2.98 Å. At a charge of +1, with one unpaired electron and 44% of the atoms' spin on one Pr, it has 4 Ge at 2.77 Å and 6 Al at 3.12 to 3.15 Å, where Li had 4 Ge at 2.58 Å and 6 Al at 2.98 Å. At a charge of 0, it has 4 Ge at 2.77 Å and 6 Al at 3.13 Å, where Li had 4 Ge at 2.58 Å and 6 Al at 2.98 Å.", "At a charge of +1 and 0 a carrier has a wide orbital, which in so small a cell gains up to 0.15 eV too much by exchange with itself, so it may be bound that much less.", "The 4f electrons of Pr are held in the core, so any band edge, level or trapping that they would bring is left out. No run was made at a negative charge, since the search stops where PBEsol shows no level of the defect's own for more electrons, so such a state isn't ruled out. That near the valence-band top, and at so high a charge, (+2/+1) may not lie in the gap at all, given the error of the correction for the cell's size.", "The remaining notes are on the crystal's structure and ground state.", "Learned potentials relaxed some other structures of this formula and put them higher, and DFT didn't calculate them, so one may still be lower.", "In r²SCAN, a gap as narrow as this crystal's is often half the real one, or less."]}, "run_times": {"this_property": ["Our DFT code, r²SCAN single point (3 atoms, 6×6×6 k-mesh): 4 s on 4 vCPUs (AMD EPYC).", "Our DFT code, HSE06 single point with band energies (3 atoms, 7×7×7 k-mesh, bands at 2 k-points): 19 s on 16 vCPUs (AMD EPYC).", "Our DFT code, r²SCAN single point with band energies (3 atoms, 7×7×7 k-mesh, bands at 4 k-points): 5 s on 4 vCPUs (AMD EPYC).", "Our DFT code, r²SCAN DFPT Γ-point phonons, permittivity and Born charges with their ground state (3 atoms, 7×7×7 k-mesh, 10×10×10 k-mesh for the density and further k-points of its own for the field's response): 20 s on 4 vCPUs (AMD EPYC).", "pydefect, finite-size charge corrections, 9 runs: 2 to 3 s each on 4 vCPUs, summing to 20 s.", "Its runs, timed or not, include those on the perfect crystal, and the semilocal search for the defect's structures."]}}